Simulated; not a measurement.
{"formula": "Sr4Bi6O19", "space_group": "I23", "property": "lattice thermal conductivity", "of": {"temperature_K": 600}, "method": {"name": "the phonons' Boltzmann equation with three-phonon, four-phonon and isotope scattering, and wave-like tunnelling between branches, on forces from r²SCAN", "program": "The DFT code, phono3py 4.13 and FourPhonon 1.3, with our own scripts for the force constants", "known_error": "Our test against measurement left out runs that failed such a check."}, "notes": ["The crystal is taken as perfectly ordered, and any mixing of its elements on one kind of site, as in a solid solution, would usually lower the conductivity, and greatly if their masses differ widely.", "An element's sites are numbered in the order in which the structure lists them.", "Wavevectors q are in the reciprocal axes of the conventional cell.", "The vibrations are calculated without spin–orbit coupling, which can shift them with such heavy atoms."], "caution": "Some of these results are doubtful; see the notes after them.", "structure": {"cell": {"a": 9.717}, "sites": [["Sr", "8c", 0.1433, 0.1433, 0.1433], ["Bi", "12e", 0.1665, 0.5, 0], ["O", "2a", 0, 0, 0], ["O", "12d", 0.3574, 0, 0], ["O", "24f", 0.0087, 0.2845, 0.6783]], "relaxed_in": "r²SCAN", "starting_structure": "a calculated one from the Alexandria database"}, "values": {"conductivity_W_per_m_K": null}, "ground_state": {"method": "r²SCAN", "program": "dft", "energy_above_hull_meV_per_atom": 66, "magnetic_order": "none"}, "notes_on_the_results": {"notes": ["The conductivity isn't settled, since the mesh of phonons is too coarse for it.", "The solution itself came to 1.16 W/(m K), as a mean over directions. That and the figures below may be far off, and count as no values. The force constants were fitted to the forces in 50 randomly displaced supercells, with Born charges found by perturbation theory with r²SCAN.", "The heat capacity is 2.47 MJ/(m³ K). In displacements as large as classical thermal motion's, the cubic forces are 22% of the harmonic ones. The strongest bonds set that figure, which says little of a loosely held atom. Over all the modes, most of which carry little heat, the phonons' widths are on average 5.7% of their frequencies. Four-phonon collisions make 21% of the scattering of those that carry the heat.", "Half of the heat is carried by phonons below 34 cm⁻¹, and nine tenths below 165, in a spectrum that reaches 665. Half is carried by free paths of over 8.5 nm, in modes that hold 0.35% of the heat capacity. Half is carried by phonons that are faster than 2.5 km/s, and half by those that live longer than 4.1 ps. These medians follow whichever modes still carry the heat, so more scattering can raise them.", "By frequency, in steps of 50 cm⁻¹ from zero, the shares of the heat are 71, 14, 4, 3, 2 and 2%, with 3% above 300. By branch, counted from the lowest at each wavevector, the first 6 carry 13, 45, 15, 4, 1 and 1%, and the other 81 together 21%.", "These are the 8 modes with the largest shares of the heat on this mesh of 125 wavevectors, each with its number of equivalent wavevectors, its frequency, speed and lifetime, and their joint share: branch 2 at q = (1/5, 1/5, 0), ×12, 27 cm⁻¹, 2.6 km/s, 21 ps, 32.4%; branch 3 at q = (1/5, 1/5, 0), ×12, 35 cm⁻¹, 3.4 km/s, 4.9 ps, 13.7%; branch 2 at q = (2/5, 1/5, 1/5), ×24, 36 cm⁻¹, 2.5 km/s, 3.0 ps, 6.7%; branch 1 at q = (2/5, 1/5, 1/5), ×24, 33 cm⁻¹, 2.4 km/s, 2.3 ps, 4.8%; branch 1 at q = (3/5, 2/5, 1/5), ×24, 36 cm⁻¹, 2.8 km/s, 1.3 ps, 3.0%; branch 4 at q = (2/5, 0, 0), ×6, 53 cm⁻¹, 2.9 km/s, 3.1 ps, 2.7%; branch 1 at q = (1/5, 1/5, 0), ×12, 14 cm⁻¹, 0.98 km/s, 8.2 ps, 1.9%; branch 2 at q = (2/5, 0, 0), ×6, 26 cm⁻¹, 2.0 km/s, 4.4 ps, 1.8%. The modes nearest Γ also stand for the longer waves that the mesh misses, so their shares, and those of the lowest frequencies, depend on the mesh. The four-phonon rates are sampled at random, so the lifetime and share of a mode that is scattered mostly that way can be far off.", "It would be 16% higher without four-phonon scattering, 1% higher with one isotope of each element, and the same by relaxation times, which treat every collision as resisting the flow. Tunnelling between modes gives 43% of it, or 0.50 W/(m K), which is left out of the shares of the heat above. Our own correction for the longest sound waves, which phono3py's mesh samples poorly, gives 13% of the conductivity. In grains of 100 nm, whose walls scatter every phonon, it is 1.04 W/(m K), or 90% as much. Of the heat in those grains, tunnelling aside, half is carried below 35 cm⁻¹ and nine tenths below 196, and the lowest three branches carry 67%. Tunnelling isn't calculated again for the mean values without four-phonon scattering, with one isotope of each element and in grains, but is held at 0.50 W/(m K).", "By the fitted force constants, the lowest optical mode at Γ is 57 cm⁻¹, with 42% of its kinetic energy on Sr, 36% on Bi and 22% on O (21% on O3); and the lowest mode of the waves that double the cell, at N, is 18 cm⁻¹, with 57% of its kinetic energy on Bi, 23% on O (19% on O3) and 20% on Sr. Under 40 cm⁻¹ the fit can be off by tens of cm⁻¹, and can hide a weak instability.", "At 600 K its phonons are strongly damped. Heat then also shifts their frequencies, which is left out, and can change the value by a third or more.", "A separate calculation of its harmonic spectrum, by frozen waves, found no imaginary mode at its own wavevectors.", "The remaining notes are on the crystal's structure and ground state.", "At its size, the gap in r²SCAN is typically 20 to 40% too narrow, by our tests, and can be under half the real one."]}, "run_times": {"this_property": ["Drawing of randomly displaced supercells: 3 s on 4 vCPUs (Intel Xeon).", "r²SCAN single point, 54 runs: from 12 s (87 atoms, 4 k-points) to 73 s (145 atoms, 9 k-points) on 16 vCPUs (AMD EPYC), summing to 30 min.", "r²SCAN DFPT permittivity and Born charges with their ground state (29 atoms, 5×5×5 k-mesh, further k-points of its own for the field's response): 2.6 min on 16 vCPUs (AMD EPYC).", "phono3py and FourPhonon, phonon Boltzmann transport with three-phonon scattering and randomly sampled four-phonon processes, after a fit of force constants to given forces (29 atoms, 125 three-phonon q-points): 2.0 min on 16 vCPUs (AMD EPYC).", "Together these used 9.3 vCPU-hours."]}}